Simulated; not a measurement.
{"formula": "Tm2S3", "space_group": "P2_1/m", "property": "electric field gradients and quadrupole couplings", "method": {"name": "r²SCAN", "program": "our DFT code", "known_error": "In our tests on 74 crystals, 83 quadrupole couplings of various elements lay typically 10% from the measured ones, and within 25% four times in five, though small ones can be far off."}, "notes": ["The gradients are for atoms at rest. Vzz is the tensor's principal value of largest size. A coupling is the size of eQVzz/h, for the isotope's tabulated quadrupole moment Q (Stone, IAEA, INDC(NDS)-0833, 2021). A site's number counts its element's sites in the structure's order.", "Any hyperfine field from the 4f moments of Tm is left out.", "The remaining notes are on the crystal's structure and ground state.", "Tm is calculated as trivalent, with its 4f electrons held in the core, so their moment and levels are left out. Its PAW file is pslibrary's, regenerated with an added f projector that was set by agreement with VASP.", "Tm's empty 4f level may really lie below the conduction band, and narrow the gap.", "The gap in r²SCAN is typically 20 to 30% too narrow, by our tests."], "caution": "Some of these results are doubtful; see the notes after them.", "structure": {"cell": {"a": 10.024, "b": 3.952, "c": 17.429, "beta": 98.64}, "sites": [["Tm", "2e", 0.0128, 0.25, 0.1002], ["Tm", "2e", 0.3112, 0.25, 0.4796], ["Tm", "2e", 0.3124, 0.25, 0.7792], ["Tm", "2e", 0.3759, 0.25, 0.0703], ["Tm", "2e", 0.6699, 0.25, 0.7181], ["Tm", "2e", 0.9516, 0.25, 0.3853], ["S", "2e", 0.1332, 0.25, 0.9693], ["S", "2e", 0.1815, 0.25, 0.319], ["S", "2e", 0.2308, 0.25, 0.6275], ["S", "2e", 0.4475, 0.25, 0.9246], ["S", "2e", 0.4927, 0.25, 0.2323], ["S", "2e", 0.5483, 0.25, 0.576], ["S", "2e", 0.7901, 0.25, 0.8676], ["S", "2e", 0.8624, 0.25, 0.217], ["S", "2e", 0.8843, 0.25, 0.532]], "relaxed_in": "r²SCAN", "starting_structure": "a calculated one from the Materials Project"}, "values": {"sites": {"Tm1": {"Vzz_1e21_V_per_m2": null}, "Tm2": {"Vzz_1e21_V_per_m2": null}, "Tm3": {"Vzz_1e21_V_per_m2": null}, "Tm4": {"Vzz_1e21_V_per_m2": null}, "Tm5": {"Vzz_1e21_V_per_m2": null}, "Tm6": {"Vzz_1e21_V_per_m2": null}, "S1": {"Vzz_1e21_V_per_m2": 1.82, "asymmetry": 0.22, "Vzz_axis": "towards a neighbouring Tm", "isotope": "33S", "quadrupole_coupling_size_MHz": 3.06, "highest_NQR_line_MHz": 1.54}, "S2": {"Vzz_1e21_V_per_m2": -2.08, "asymmetry": 0.72, "Vzz_axis": "along b", "isotope": "33S", "quadrupole_coupling_size_MHz": 3.48, "highest_NQR_line_MHz": 1.89}, "S3": {"Vzz_1e21_V_per_m2": 1.04, "asymmetry": 0.1, "Vzz_axis": "at 63° to its shortest bond (to Tm)", "isotope": "33S", "quadrupole_coupling_size_MHz": 1.74, "highest_NQR_line_MHz": 0.874}, "S4": {"Vzz_1e21_V_per_m2": 0.99, "asymmetry": 0.05, "Vzz_axis": "at 49° to its shortest bond (to Tm)", "isotope": "33S", "quadrupole_coupling_size_MHz": 1.66, "highest_NQR_line_MHz": 0.831}, "S5": {"Vzz_1e21_V_per_m2": 2.09, "asymmetry": 0.81, "Vzz_axis": "along b", "isotope": "33S", "quadrupole_coupling_size_MHz": 3.5, "highest_NQR_line_MHz": 1.93}, "S6": {"Vzz_1e21_V_per_m2": -1.05, "asymmetry": 0.25, "Vzz_axis": "towards a neighbouring Tm", "isotope": "33S", "quadrupole_coupling_size_MHz": 1.77, "highest_NQR_line_MHz": 0.892}, "S7": {"Vzz_1e21_V_per_m2": -4.04, "asymmetry": 0.27, "Vzz_axis": "towards a neighbouring Tm", "isotope": "33S", "quadrupole_coupling_size_MHz": 6.77, "highest_NQR_line_MHz": 3.43}, "S8": {"Vzz_1e21_V_per_m2": 1.19, "asymmetry": 0.25, "Vzz_axis": "at 79° to its shortest bond (to Tm)", "isotope": "33S", "quadrupole_coupling_size_MHz": 2.0, "highest_NQR_line_MHz": 1.01}, "S9": {"Vzz_1e21_V_per_m2": -3.3, "asymmetry": 0.43, "Vzz_axis": "at 16° to its shortest bond (to Tm)", "isotope": "33S", "quadrupole_coupling_size_MHz": 5.55, "highest_NQR_line_MHz": 2.86}}}, "ground_state": {"method": "r²SCAN", "program": "our DFT code", "energy_above_hull_meV_per_atom": 13, "magnetic_order_without_4f_moments": "none"}, "notes_on_the_results": {"notes": ["In 10²¹ V/m², Vzz comes out as +8.63 (asymmetry 0.60) at Tm1, −6.89 (asymmetry 0.53) at Tm2, +8.68 (asymmetry 0.99) at Tm3, −5.3 (asymmetry 0.06) at Tm4, −6.84 (asymmetry 0.97) at Tm5 and −7.93 (asymmetry 0.29) at Tm6. That isn't given as a value, since the 4f electrons are frozen as a round shell, which leaves out their own gradient.", "By Löwdin's projections, S5's p orbital along the axis of Vzz holds 1.59 electrons, and the two across it 1.62 each on average; S7's p orbital along the axis of Vzz holds 1.65 electrons, and the two across it 1.60 each on average; S9's p orbital along the axis of Vzz holds 1.63 electrons, and the two across it 1.58 each on average. These counts move charge from anions to cations, so they compare only between sites with like neighbours, and to about 0.03 electron. In our tests an imbalance of under 0.2 electron followed the gradient poorly.", "Where the asymmetry is near 1, Vzz's sign and axis say little.", "The remaining notes are on the crystal's structure and ground state.", "The crystal lies 13 meV per atom above another structure of this formula, a measured one (COD 1537163) in space group Ia-3."]}, "run_times": {"this_property": ["Our DFT code, r²SCAN single point with electric field gradients (30 atoms, 60 k-points): 14 s on 16 vCPUs (AMD EPYC).", "Our DFT code, r²SCAN single point (30 atoms, 60 k-points): 29 s on 16 vCPUs (AMD EPYC).", "Together these used 11 vCPU-minutes."]}}